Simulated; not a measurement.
{"formula": "Gd5Pb3", "space_group": "P6_3/mcm", "property": "Bader charges", "method": {"name": "r²SCAN, with Bader's analysis of the density", "program": "our DFT code", "known_error": "In our tests on over 100 crystals, our DFT code's and VASP's mean charges of an element differed by 0.01 e in the median, and by about 0.3 e at most, in perchlorates, where our DFT code's match a calculation with all the electrons."}, "notes": ["Sites are numbered by element in the order of the structure's list, and are given only where an element's atoms differ by 0.05 e or more.", "A Bader charge is not an oxidation state: in a salt it's usually smaller, and in an alloy it also counts how the atoms share the space.", "Our own script averages the atoms' charges, and gives any maximum of the density on a bond between two like atoms of a non-metal or metalloid to those atoms.", "Electrons between the atoms, as in an electride, count as an atom's unless the density has a maximum there.", "The values leave out spin–orbit coupling.", "The remaining notes are on the crystal's structure and ground state.", "r²SCAN can choose the wrong magnetic order in a metal."], "structure": {"cell": {"a": 9.24, "c": 6.613}, "sites": [["Gd", "4d", "1/3", "2/3", 0], ["Gd", "6g", 0.259, 0, 0.25], ["Pb", "6g", 0.6166, 0, 0.25]], "relaxed_in": "r²SCAN", "starting_structure": "a calculated one from the Materials Project"}, "values": {"mean_charges_e": {"Gd": 1.24, "Pb": -2.06}, "charges_of_unlike_sites_e": {"Gd1": 1.19, "Gd2": 1.27}, "mean_basin_volumes_Å3": {"Gd": 23.2, "Pb": 42.8}}, "ground_state": {"method": "r²SCAN", "program": "our DFT code", "energy_above_hull_meV_per_atom": 0, "magnetic_order": "ferromagnetic"}, "run_times": {"this_property": ["Our DFT code, r²SCAN single point with Bader charges (16 atoms, 216 k-points, spin-polarised): 79 s on 16 vCPUs (AMD EPYC)."]}}